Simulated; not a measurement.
{"formula": "Zr5RhZn4", "space_group": "P4/mmm", "property": "Bader charges", "method": {"name": "r²SCAN, with Bader's analysis of the density", "program": "our DFT code", "known_error": "In our tests on over 100 crystals, our DFT code's and VASP's mean charges of an element differed by 0.01 e in the median, and by about 0.3 e at most, in perchlorates, where our DFT code's match a calculation with all the electrons."}, "notes": ["Sites are numbered by element in the order of the structure's list, and are given only where an element's atoms differ by 0.05 e or more.", "A Bader charge is not an oxidation state: in a salt it's usually smaller, and in an alloy it also counts how the atoms share the space.", "Our own script averages the atoms' charges, and gives any maximum of the density on a bond between two like atoms of a non-metal or metalloid to those atoms.", "Electrons between the atoms, as in an electride, count as an atom's unless the density has a maximum there."], "values": {"mean_charges_e": {"Zr": 1.21, "Rh": -1.71, "Zn": -1.08}, "charges_of_unlike_sites_e": {"Zr1": 1.11, "Zr2": 1.1, "Zr3": 1.37}, "mean_basin_volumes_Å3": {"Zr": 16.1, "Rh": 22.6, "Zn": 19.7}}, "structure": {"cell": {"a": 3.334, "c": 16.378}, "sites": [["Zr", "1a", 0, 0, 0], ["Zr", "2g", 0, 0, 0.2018], ["Zr", "2g", 0, 0, 0.4035], ["Rh", "1d", 0.5, 0.5, 0.5], ["Zn", "2h", 0.5, 0.5, 0.1007], ["Zn", "2h", 0.5, 0.5, 0.3023]], "relaxed_in": "r²SCAN", "starting_structure": "a calculated one from the Alexandria database"}, "ground_state": {"method": "r²SCAN", "program": "our DFT code", "energy_above_hull_meV_per_atom": 20, "magnetic_order": "none"}, "run_times": {"this_property": ["Our DFT code, r²SCAN single point with Bader charges (10 atoms, 484 k-points): 25 s on 4 vCPUs (AMD EPYC)."]}}